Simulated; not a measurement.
{"property": "charge levels of a point defect", "host": "wurtzite GaN", "formula": "GaN", "space_group": "P6_3mc", "defect": "an interstitial N", "symbol": "N_i", "method": "The defects' values and the gaps are calculated by DFT, and not measured. The main ones are the hybrid HSE06's, with r²SCAN's beside them where those were obtained. The program is the DFT code, a plane-wave PAW code, at 420 eV, with one mean-value k-point in each supercell. In every functional the cell is held at r²SCAN's lattice, and the host's sites and the distances between them are r²SCAN's. At each charge r²SCAN relaxed many starts in the small cell (sites, bonds made or broken, spins and random moves), and the best of those in the main cell. HSE06 then relaxed the best few at the charges that might be stable, with further starts where a carrier might settle on one atom. Charged cells have Kumagai and Oba's correction (Phys. Rev. B 89, 195205), by our own code, with the static permittivity. Band edges are the perfect crystal's in the same functional, a hybrid's from a coarse mesh plus r²SCAN's change to a fine one, and they aren't shifted to the measured gap. As a check of the size, r²SCAN's lowest structures were relaxed again in the large cell. There is no spin–orbit coupling, dispersion term or vibrational energy. Each run's spin is collinear and fixed. Open shells with no net spin were tried only on dangling bonds in a covalent crystal, or where some moments had turned over by themselves. Holes on separate anions were mostly tried only with parallel spins, so their net spin is undecided.", "known_error": "Against 60 measured levels of pairs, most of them in Si and none a deep one in an oxide, this method's HSE06 missed by 0.09 eV on average and by at most 0.42, so close levels or spins may be in the wrong order, and 14 of the 60 came out metastable or at or beyond a band's edge. Against 18 measured binding energies HSE06 missed by 0.21 eV on average and by at most 0.74, nearly always binding too strongly. Other functionals' values weren't checked against measurements. Levels in wide-gap oxides and nitrides are probably less sure, since they move with the share of exact exchange. The large cell moved about 95% of r²SCAN's levels and bindings by 0.09 eV or less, though it tends to move a layered host's further. Searching 61 defects again, with three times the random moves, found a lower state in HSE06 for 5 of them, by 0.2 to 0.5 eV, and at 7 of 183 stable charges.", "definitions": "Each charge has the lowest sites, shape and spin that were found for it, so a level may join states on unlike sites. Levels are thermodynamic. Stable charges, structures and unlabelled values are HSE06's. A level at or just beyond an edge is of a localised state, and may lie inside the real gap, above all where HSE06's is too narrow. Another functional's values are for the same charges, from its own valence band, and may lie outside its own gap. They're left out where no such state was obtained in it, or its lowest isn't counted. A state isn't counted if a carrier has over 30% of its weight spread on the far half of the atoms, so shallow, hydrogen-like levels are missing, and such a donor or acceptor shows as charged across the gap. Nor is one in which the host breaks down at an extreme charge, by joining its anions with more holes than the parts bring or by further atoms leaving their sites, though most that have a milder charge's shape do count, as do most pairs with v_O at +2. Such states weren't searched in full. A state's energy is its cell's less the perfect cell's, with its electrons exchanged at the valence band's top and no reservoir for its atoms. Its nearest atoms are in Å from its middle. An atom's moment is the spin in its share of the cell, which can be a neighbour's dangling bond's. A small v is a vacancy.", "notes_with_values_in_HSE06_unless_they_name_another_method": [], "band_gap_eV": {"HSE06": 3.2, "r2SCAN": 2.35}, "stable_charges_in_HSE06": [3, 2, 1, 0, -1], "charge_transition_levels": [{"transition": "(+3/+2)", "above_valence_band_eV": {"HSE06": 0.02, "r2SCAN": -0.53, "r2SCAN_in_the_large_cell": -0.51}, "below_conduction_band_in_HSE06_eV": 3.18}, {"transition": "(+2/+1)", "above_valence_band_eV": {"HSE06": 0.33, "r2SCAN": -0.17, "r2SCAN_in_the_large_cell": -0.16}, "below_conduction_band_in_HSE06_eV": 2.86}, {"transition": "(+1/0)", "above_valence_band_eV": {"HSE06": 1.99, "r2SCAN": 1.48, "r2SCAN_in_the_large_cell": 1.48}, "below_conduction_band_in_HSE06_eV": 1.2}, {"transition": "(0/-1)", "above_valence_band_eV": {"HSE06": 2.6, "r2SCAN": 2.05, "r2SCAN_in_the_large_cell": 2.05}, "below_conduction_band_in_HSE06_eV": 0.6}], "states": [{"method": "HSE06", "charge": 3, "stable_for_fermi_levels_eV": [0.0, 0.02], "net_spin_μB": 0, "structure": "One N lies 0.81 Å from a 4-fold site of N, with 1 N at 1.10 Å. Of the host's other atoms, these have drawn apart: Ga–N from 1.95 to 2.64 Å, Ga–N from 1.95 to 2.87 Å and N–Ga from 1.95 to 2.63 Å.", "energy_eV": {"HSE06": -381.407}, "of_which_Kumagai_Oba_correction_eV": 1.611, "nearest_atoms": ["N 0.00 0.00 0.00", "N 0.80 0.46 0.60", "Ga 0.56 0.32 -2.26", "Ga -1.51 1.51 1.32", "Ga 0.56 -2.07 1.32"], "next_state_found": {"method": "HSE06", "higher_by_eV": {"HSE06": 0.04}, "net_spin_μB": 0, "structure": "One N lies 0.59 Å from a 4-fold site of N, with 1 N at 1.10 Å and 2 Ga at 2.24 Å. Of the host's other atoms, these have drawn apart: Ga–N from 1.95 to 2.85 Å and Ga–N from 1.95 to 2.86 Å."}}, {"method": "HSE06", "charge": 2, "stable_for_fermi_levels_eV": [0.02, 0.33], "net_spin_μB": 1, "structure": "One N lies 0.60 Å from a 4-fold site of N, with 1 N at 1.17 Å and 2 Ga at 2.12 to 2.17 Å. Of the host's other atoms, these have drawn apart: Ga–N from 1.95 to 2.84 Å and Ga–N from 1.95 to 2.80 Å. Its largest moments, in μB, are 0.56 on N and 0.25 on N.", "energy_eV": {"HSE06": -381.386}, "of_which_Kumagai_Oba_correction_eV": 0.764, "nearest_atoms": ["N 0.00 0.00 0.00", "N -0.81 0.53 0.66", "Ga 1.60 -0.83 1.12", "Ga -0.34 0.26 -2.13", "Ga -2.32 -0.77 1.14"]}, {"method": "HSE06", "charge": 1, "stable_for_fermi_levels_eV": [0.33, 1.99], "net_spin_μB": 2, "structure": "One N lies 0.63 Å from a 4-fold site of N, with 1 N at 1.25 Å and 2 Ga at 1.96 Å. Of the host's other atoms, these have drawn apart: Ga–N from 1.95 to 2.69 Å and Ga–N from 1.95 to 2.69 Å. Its largest moments, in μB, are 0.81 on N and 0.79 on N.", "energy_eV": {"HSE06": -381.053}, "of_which_Kumagai_Oba_correction_eV": 0.218, "nearest_atoms": ["N 0.00 0.00 0.00", "N 0.89 -0.52 -0.72", "Ga -1.42 -1.28 0.43", "Ga 0.40 1.87 0.43", "Ga 2.33 -1.34 0.33", "Ga 0.53 -0.30 -2.64"]}, {"method": "HSE06", "charge": 0, "stable_for_fermi_levels_eV": [1.99, 2.6], "net_spin_μB": 1, "structure": "One N lies 0.75 Å from a 4-fold site of N, with 1 N at 1.34 Å and 2 Ga at 1.89 Å. Of the host's other atoms, these have drawn apart: Ga–N from 1.95 to 2.63 Å and Ga–N from 1.95 to 2.64 Å. Its largest moments, in μB, are 0.61 on N and 0.20 on N.", "energy_eV": {"HSE06": -379.058}, "of_which_Kumagai_Oba_correction_eV": 0, "nearest_atoms": ["N 0.00 0.00 0.00", "N 0.81 -0.46 -0.96", "Ga -1.49 -1.16 0.13", "Ga 0.27 1.87 0.13", "Ga 0.33 -0.19 2.39", "Ga 2.21 -1.27 0.00", "N -1.35 -1.16 2.05", "N 0.34 1.75 2.05"]}, {"method": "HSE06", "charge": -1, "stable_for_fermi_levels_eV": [2.6, 3.2], "net_spin_μB": 0, "structure": "One N lies 0.82 Å from a 4-fold site of N, with 1 N at 1.44 Å and 3 Ga at 1.84 to 2.27 Å. Of the host's other atoms, these have drawn apart: Ga–N from 1.95 to 2.62 Å and Ga–N from 1.95 to 2.62 Å.", "energy_eV": {"HSE06": -376.457}, "of_which_Kumagai_Oba_correction_eV": 0.125, "nearest_atoms": ["N 0.00 0.00 0.00", "N 0.86 -0.50 -1.04", "Ga -1.43 -1.16 0.07", "Ga 0.30 1.82 0.07", "Ga 0.35 -0.20 2.24", "Ga 2.21 -1.27 -0.09", "N -1.34 -1.20 2.02", "N 0.37 1.76 2.01"], "next_state_found": {"method": "HSE06", "higher_by_eV": {"HSE06": 0.27}, "net_spin_μB": 0, "structure": "One N lies 0.82 Å from a 4-fold site of N, with 1 N at 1.52 Å and 3 Ga at 1.82 to 1.98 Å. Of the host's other atoms, these have drawn apart: Ga–N from 1.95 to 2.97 Å."}}], "search": {"charges_tried": [-3, -2, -1, 0, 1, 2, 3, 4, 5], "r2SCAN_relaxations_in_the_small_cell": 589, "r2SCAN_relaxations_in_the_main_cell": 55, "HSE06_relaxations": 19}, "host_crystal": {"lattice": "relaxed in r²SCAN", "primitive_cell_Å": ["3.1830 0.0000 0.0000", "-1.5915 2.7566 0.0000", "0.0000 0.0000 5.1833"], "atoms_Å": ["Ga 0.0000 1.8377 0.0001", "Ga 1.5915 0.9189 2.5917", "N 0.0000 1.8377 1.9530", "N 1.5915 0.9189 4.5447"], "static_permittivity_in_r2SCAN_xx_yy_zz": [9.6, 9.6, 10.6], "supercells": {"small": {"atoms": 72, "nearest_image_Å": 9.9}, "main": {"atoms": 156, "nearest_image_Å": 12.6, "matrix": [[3, -1, 1], [-2, -3, 2], [1, -2, -2]], "k_point": [0.23, 0.27, 0.25]}, "large": {"atoms": 312, "nearest_image_Å": 16.4}}}, "run_times": ["search of many r²SCAN relaxations, four at a time, in the small cell, 9 runs (73 atoms): 592 to 1,670 s each on 16 vCPUs (AMD EPYC).", "r²SCAN relaxation, in the main cell, 56 runs: 49 to 491 s each on 8 vCPUs (AMD EPYC).", "HSE06 band edges, in the primitive cell (4 atoms): 11 s on 32 vCPUs (AMD EPYC).", "r²SCAN band edges, in the primitive cell, 2 runs (4 atoms): 6 to 9 s each on 32 vCPUs (AMD EPYC).", "HSE06 relaxation, in the main cell, 20 runs: 6 to 24 s each on one H100.", "r²SCAN relaxation, in the large cell: 58 s on 32 vCPUs (AMD EPYC).", "r²SCAN relaxation, in the large cell, 5 runs: 6 to 12 s each on one H100."]}